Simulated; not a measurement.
{"formula": "CaZnAs", "space_group": "C2/m", "property": "elastic stiffness", "method": {"name": "r²SCAN, from the stresses under strains of about 1% with the atoms relaxed, at 0 K", "program": "dft", "known_error": "In our tests of r²SCAN on semiconductors and insulators without moments, the bulk modulus was typically 6% from the measured one (167 crystals), and the shear modulus 4%, mostly too high (57)."}, "notes": ["The constants are the independent ones, in Voigt's notation, with x along a and y in the plane of a and b.", "The first three moduli are a polycrystal's, as Hill's means of Reuss's and Voigt's bounds, and they give the sound speeds and the Debye temperature. The hydrostatic bulk modulus is a single crystal's, in the limit of zero pressure. The minimum conductivity is Cahill's estimate of what vibrations alone would carry in the same solid fully disordered, at high temperature, and isn't the crystal's.", "An elastically stable crystal can still have unstable vibrations."], "values": {"bulk_modulus_GPa": 56.1, "shear_modulus_GPa": 28.9, "young_modulus_GPa": 73.9, "poisson_ratio": 0.28, "elastically_stable": true, "elastic_constants_GPa": {"C11": 135, "C12": 23.3, "C13": 35.9, "C22": 97.8, "C23": 43.3, "C33": 73.5, "C44": 18.9, "C55": 35.3, "C66": 36.4, "C15": -4.0, "C25": -8.4, "C35": 4.9, "C46": -6.0}, "density_g_per_cm3": 4.41, "hydrostatic_bulk_modulus_GPa": 55.3, "bulk_modulus_bounds_GPa": [55.3, 56.8], "shear_modulus_bounds_GPa": [26.0, 31.7], "universal_anisotropy_index": 1.1, "bulk_over_shear_modulus": 1.94, "young_moduli_along_x_y_z_GPa": [116, 68.6, 46.9], "linear_compressibilities_along_x_y_z_per_TPa": [4.29, 5.67, 8.13], "longitudinal_sound_speed_km_per_s": 4.63, "transverse_sound_speed_km_per_s": 2.56, "mean_sound_speed_km_per_s": 2.85, "debye_temperature_K": 300, "minimum_lattice_thermal_conductivity_W_per_m_K": 0.68}, "structure": {"cell": {"a": 10.035, "b": 4.213, "c": 6.537, "beta": 100.32}, "sites": [["Ca", "4i", 0.1211, 0, 0.2845], ["Zn", "4i", 0.3887, 0, 0.0662], ["As", "4i", 0.1743, 0, 0.7484]], "relaxed_in": "r²SCAN", "starting_structure": "a calculated one from the Open Quantum Materials Database"}, "ground_state": {"method": "r²SCAN", "program": "dft", "energy_above_hull_meV_per_atom": 80, "magnetic_order": "none"}, "notes_on_the_results": {"notes": ["The remaining notes are on the crystal's structure and ground state.", "At its size, the gap in r²SCAN is typically 20 to 40% too narrow, by our tests, and can be under half the real one."]}, "run_times": {"this_property": ["r²SCAN relaxation in a fixed cell for the elastic constants, 9 runs (6 atoms, 400 k-points): from 11 s (3 steps) to 35 s (4 steps) on 16 vCPUs (Intel Xeon), summing to 3.1 min."]}}